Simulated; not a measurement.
{"guest": "F", "face": "RuAl(100)", "about": "F in place of Ru, from the face inwards. That bears on whether it gathers at the face of a growing film of RuAl, or is buried in it. The face was cut from the crystal with a = 2.99 Å, with Al outermost.", "method": "Plane-wave PAW DFT in VASP 6.6.1, with its usual datasets at 450 eV. rev-vdW-DF2 made the structures, from the proposals of the learned potential PET-MAD. RPBE, BEEF-vdW and r²SCAN+rVV10 are single points on those, with all lengths scaled to each one's own lattice. The face is an ideal one, in a small cell with no other defect, and energies are electronic unless they say otherwise. The slab is Al40Ru32, 11.8 Å thick with its lowest 24 atoms held, in a cell of 0.72 nm² by 25.5 Å. Its k-mesh is 3×3 for structures and 4×4 shifted for energies, which are extrapolated from a Gaussian smearing of 0.2 eV, and have a dipole correction. The slab's runs have no spin, and each state was tested for a magnet from one start in rev-vdW-DF2. Against rev-vdW-DF2's, lengths are +1.0% in RPBE, +0.6% in BEEF-vdW, -0.4% in r²SCAN+rVV10. The guest is counted from HF less ½ H2, in the gas, and the atom that it replaces from solid Ru, which needn't be in equilibrium with this compound.", "search": "One Ru atom was replaced in each of 2 of its planes. At each site, PET-MAD relaxed 32 starts up to 1.5 Å off the site, and DFT the lowest one or two that stayed within 2.4 Å of it and left the other atoms on theirs. Any structure in which whole planes of the film had slid was set aside, even if lower, since these values are for the unfaulted film. The guest may be lower between the atoms, on top of the face, or where a neighbour has filled the site, none of which is sought here, and nor is any barrier.", "known_errors": ["Our check against measurements, mostly quoted ones, had only lone atoms in pure metals, with no halogen and only two on a lattice site. It added the interstitials' zero-point energies. For the deepest H's energy against the enthalpy of solution in the bulk, in 14 cases (H), rev-vdW-DF2 was off by a mean 0.11 eV (24% of their mean size), and by 21% in the changes between them, which met our mark. The first figure is 42% in RPBE, 52% in BEEF-vdW and 23% in r²SCAN+rVV10. For the face's state against the deepest, beside the enthalpy of segregation, in 15 cases (C, S, Si and H), rev-vdW-DF2 was off by a mean 0.29 eV (23% of their mean size), and by 56% in the changes between them, which missed our mark. The first figure is 25% in RPBE, 25% in BEEF-vdW and 30% in r²SCAN+rVV10. Those on a lattice site were off by 0.70 eV (50%) and 0.75 eV (79%), against measurements that we had marked beforehand as weak.", "In random samples, the differences between a case's states and tops moved by a mean 0.01 eV (1% of their mean size) and at most 0.10 eV, in 174 cases, with two more k-points each way in rev-vdW-DF2. Lone atoms' formation energies then moved by a mean 0.01 eV (1% of their mean size) and at most 0.14 eV, in 171 cases. The Bader charges' grid wasn't tested.", "Our DFT code, a second code with its own datasets, differed on the energies between states and tops by a mean 0.02 eV (1% of their mean size) and at most 0.14 eV, in 122 cases, and in r²SCAN+rVV10 by a mean 0.02 eV (1% of their mean size) and at most 0.15 eV, in 122 cases. It didn't repeat the formation energies.", "On lattice sites, a larger slab moved those differences in rev-vdW-DF2 by a mean 0.11 eV (13% of their mean size) and at most 0.53 eV, in 18 cases, and the formation energies by a mean 0.09 eV (5% of their mean size) and at most 0.59 eV, in 20 cases.", "Between the atoms, a larger slab moved those differences in rev-vdW-DF2 by a mean 0.08 eV (4% of their mean size) and at most 0.37 eV, in 9 cases, and the formation energies by a mean 0.05 eV (4% of their mean size) and at most 0.20 eV, in 9 cases.", "With three times the starts, on the same potential, 1 of 119 states and 1 of 15 tops were new or over 0.05 eV lower."], "sites": [{"site_under_the_outermost_atoms_Å": 1.3, "the_guest_lies": "beside or over the vacancy, rather than in it", "formation_energy_eV": {"rev-vdW-DF2": 2.15, "RPBE": 2.71, "BEEF-vdW": 2.45, "r²SCAN+rVV10": 2.52, "range": "0.56 eV, 23% of their mean size", "signs": "agree"}, "energy_over_that_at_4.3_Å_eV": {"rev-vdW-DF2": 0.07, "RPBE": 0.2, "BEEF-vdW": 0.12, "r²SCAN+rVV10": 0.24, "range": "0.17 eV, 108% of their mean size", "signs": "agree"}, "in_rev-vdW-DF2": {"move_off_the_site_Å": 1.01, "height_over_the_clean_face's_outermost_atoms_Å": -2.08, "nearest_neighbours_Å": {"Al": [2.0, 2.0], "Ru": [2.37]}, "bader_charge_e": -0.95, "largest_move_of_a_film_atom_Å": 0.14, "it_and_its_neighbours_Å": "F 0.00 0.00 -2.08; Al 0.44 1.80 -2.85; Al -1.80 -0.44 -2.85; Ru 0.41 -0.41 -4.38"}}, {"site_under_the_outermost_atoms_Å": 4.3, "the_guest_lies": "beside or over the vacancy, rather than in it", "formation_energy_eV": {"rev-vdW-DF2": 2.08, "RPBE": 2.51, "BEEF-vdW": 2.33, "r²SCAN+rVV10": 2.28, "range": "0.43 eV, 19% of their mean size", "signs": "agree"}, "in_rev-vdW-DF2": {"move_off_the_site_Å": 0.88, "height_over_the_clean_face's_outermost_atoms_Å": -4.3, "nearest_neighbours_Å": {"Al": [2.0, 2.01]}, "bader_charge_e": -0.95, "largest_move_of_a_film_atom_Å": 0.08, "it_and_its_neighbours_Å": "F 0.00 0.00 -4.30; Al 1.27 -0.01 -2.75; Al 1.29 -0.01 -5.83"}}], "doubts": ["Some of these results are doubtful; see the notes after them."], "notes_on_the_results": {"doubts": ["The state at 1.3 Å isn't the lowest that was found. A structure with the guest over 2.4 Å from the site lies 2.61 eV lower, in rev-vdW-DF2 on the structures' mesh, and such structures weren't sought for themselves."]}, "run_times": ["rev-vdW-DF2 single points on a crystal at several volumes in VASP, 2 runs (2 atoms): 370 to 379 s each on 16 vCPUs (AMD EPYC).", "RPBE single points on a crystal at several volumes in VASP, 2 runs (2 atoms): 29 to 45 s each on 16 vCPUs (AMD EPYC).", "BEEF-vdW single points on a crystal at several volumes in VASP, 2 runs (2 atoms): 378 to 384 s each on 16 vCPUs (AMD EPYC).", "r²SCAN+rVV10 single points on a crystal at several volumes in VASP, 2 runs (2 atoms): 96 to 132 s each on 16 vCPUs (AMD EPYC).", "a search with the learned potential PET-MAD, 3 runs (72 atoms): 42 to 64 s each on 16 vCPUs (AMD EPYC).", "rev-vdW-DF2 relaxation of a slab in VASP, with the learned potential PET-MAD choosing the steps, 7 runs (72 atoms): 621 to 1,344 s each on 16 vCPUs (AMD EPYC, Intel Xeon).", "rev-vdW-DF2 single point on a slab in VASP, with Bader's charges by critic2, 5 runs (72 atoms): 611 to 1,308 s each on 16 vCPUs (AMD EPYC, Intel Xeon).", "RPBE, BEEF-vdW and r²SCAN+rVV10 single points on a slab in VASP, 3 runs (72 atoms): 2,734 to 4,207 s each on 16 vCPUs (AMD EPYC, Intel Xeon).", "rev-vdW-DF2 test for spin in VASP, 3 runs (72 atoms): 2,073 to 2,379 s each on 16 vCPUs (AMD EPYC, Intel Xeon).", "rev-vdW-DF2 relaxation of a molecule, and its single points in four functionals, in VASP, 2 runs (2 atoms): 132 to 278 s each on 16 vCPUs (AMD EPYC, Intel Xeon)."]}